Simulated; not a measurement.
{"formula": "SrAgPoF", "space_group": "P4/nmm", "property": "relaxed structure and formation energy", "method": {"name": "r²SCAN", "program": "our DFT code", "known_error": "On compounds other than oxides and halides in our tests, it missed measured formation enthalpies by 0.06 eV per atom and volumes by 1.6% on average."}, "notes": ["A learned potential took the relaxation's first steps, and DFT finished it. No distortion of lower symmetry was looked for, except any that an order of spins or orbitals brings, so the crystal may be unstable against one.", "The values with spin–orbit coupling rest on a further run, with no atom moved. All the others leave it out. In our tests on six compounds, our DFT code and VASP differed by 0.01 eV per atom on average in the coupling's effect on the formation energy.", "The hull is built from a list of measured and predicted phases of these elements, in the same method. Most of those were relaxed by a learned potential and then loosely by DFT, which in a few left the potential's cell as it was.", "In our tests the cohesive energies of 22 transition metals missed by 0.4 eV per atom on average, and a compound carries its elements' errors in proportion.", "Without spin–orbit coupling, which lowers free atoms of Tl, Pb, Bi and Po, the cohesive energy is too high.", "The density takes Po's mass number as 209.", "Our list of phases has no other structure of this formula, so none was compared.", "Nearly all the compounds of Po from which the hull is built are copies of like elements' compounds, so a missing competing phase is likelier than usual.", "Polonium has no stable isotope, so this crystal is radioactive.", "Its two gaps alone don't show whether spin–orbit coupling has inverted the bands.", "Without spin–orbit coupling, the gap in r²SCAN of a compound of Pb, Bi or Po can be far wider than the real one, as it is in PbTe and Bi₂Te₃.", "With spin–orbit coupling a gap in r²SCAN is usually too narrow, unless the bands are inverted, so it needn't be nearer the real one than the gap without."], "structure": {"origin_choice": 2, "cell": {"a": 4.394, "c": 9.935}, "sites": [["Sr", "2c", 0.25, 0.25, 0.3714], ["Ag", "2a", 0.75, 0.25, 0], ["Po", "2c", 0.25, 0.25, 0.7977], ["F", "2b", 0.75, 0.25, 0.5]], "relaxed_in": "r²SCAN", "before_relaxation": {"source": "a calculated one, made by putting other elements into a structure from the Materials Project or the Crystallography Open Database, with its cell estimated from like compounds, by learned potentials and a fit to DFT's volumes", "space_group": "P4/nmm", "origin_choice": 2, "cell": {"a": 4.417, "c": 9.833}, "sites": [["Sr", "2c", 0.25, 0.25, 0.3712], ["Ag", "2a", 0.75, 0.25, 0], ["Po", "2c", 0.25, 0.25, 0.7971], ["F", "2b", 0.75, 0.25, 0.5]]}}, "values": {"formation_energy_eV_per_atom": -2.023, "energy_above_hull_meV_per_atom": 15, "cohesive_energy_eV_per_atom": 3.95, "band_gap_eV": 1.03, "gap_is_direct": true, "least_direct_gap_eV": 1.03, "density_g_per_cm3": 7.33, "volume_Å3_per_atom": 23.98, "magnetic_order": "none", "formation_energy_with_spin_orbit_eV_per_atom": -1.969, "band_gap_with_spin_orbit_eV": 0.44, "least_direct_gap_with_spin_orbit_eV": 0.44, "dimensions_of_bonding": 3, "is_polar": false, "nearest_neighbours_Å": {"Sr–F": 2.54, "Ag–Po": 2.98}, "neighbours": {"Sr": "4 F at 2.54 Å and 4 Po at 3.53 Å", "Ag": "4 Po at 2.98 Å and 4 Ag at 3.11 Å", "Po": "4 Ag at 2.98 Å and 4 Sr at 3.53 Å", "F": "4 Sr at 2.54 Å [FSr₄ tetrahedron, angles 105 to 120°]"}, "lowest_mixture_of_other_formulas": [{"formula": "SrF2", "space_group": "Fm-3m", "share_of_atoms": 0.375, "formation_energy_eV_per_atom": -4.24, "structure_is_from": "the Materials Project"}, {"formula": "SrPo", "space_group": "Fm-3m", "share_of_atoms": 0.25, "formation_energy_eV_per_atom": -1.775}, {"formula": "Ag", "share_of_atoms": 0.25}, {"formula": "Po", "space_group": "P3_221", "share_of_atoms": 0.125, "formation_energy_eV_per_atom": -0.033, "lies_below_the_elements_reference": true, "structure_is_by_analogy": true}], "energy_above_that_mixture_meV_per_atom": 15}, "notes_on_the_results": {"notes": ["Through its 4 F, Sr shares edges with 4 Sr, and corners with 4 Sr (Sr–F–Sr 120°). That count leaves out Ag and Po.", "The formation energy is relative to fcc Sr (ferromagnetic in r²SCAN, unlike the real metal; the moments lower that metal by about 8 meV per Sr atom), fcc Ag, simple cubic Po and F₂ molecules.", "The relaxed crystal is itself among the listed phases, one built by analogy with a form of SrAgTeF.", "No moments survive from a start with parallel spins.", "The band gap is direct, at Γ."]}, "run_times": {"relaxation_and_ground_state": ["Our DFT code, r²SCAN single point, 3 runs (8 atoms): from 8 s (32 k-points) to 38 s (64 k-points, spin-polarised) on 4 vCPUs (Intel Xeon), summing to 69 s.", "Our DFT code, r²SCAN relaxation (8 atoms, 64 k-points, 6 steps): 1.7 min on 4 vCPUs (Intel Xeon).", "Our DFT code, r²SCAN single point with band energies, 2 runs (8 atoms, 64 k-points): 24 s (bands at 3 k-points) and 29 s (bands at 58 k-points) on 4 vCPUs (Intel Xeon).", "Our DFT code, r²SCAN+SOC single point with band energies (8 atoms, 32 k-points, bands at 9 k-points): 92 s on 4 vCPUs (Intel Xeon).", "Our DFT code, r²SCAN+SOC single point with band energies (8 atoms, 32 k-points, with a search for the band edges over many further k-points): 84 s on 16 vCPUs (Intel Xeon).", "Together these used 43 vCPU-minutes."]}}